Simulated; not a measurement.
{"material": "amorphous As₄₃S₄₀Se₁₇", "nominal_atomic_percent": {"As": 43.0, "S": 40.0, "Se": 17.0}, "how_its_cells_were_made": "A learned potential (a NEP) cooled 6 melts of about 100 atoms (starting temperature 1200 K) at 0.7 K/ps, under 0.3 GPa, and another, PET-MAD, annealed them. VASP, in r²SCAN+rVV10 without spin, then relaxed each glass's atoms and volume at 0 K. The melts were cooled under a load, which was chosen to bring six trial glasses near their measured densities. So fast a quench leaves more disorder than a real glass has, and the composition may really crystallise or unmix.", "cell": "Number 2 of 6. One cell's values scatter about the glass's.", "atoms_in_the_cell": {"As": 44, "S": 41, "Se": 17}, "structure": {"method": "A learned potential's quench, last relaxed in r²SCAN+rVV10 by our DFT code.", "cubic_cell_side_angstrom": 13.933, "positions_angstrom": {"As": [[7.41, 9.09, 10.98], [10.03, 0.22, 5.57], [10.22, 10.91, 0.2], [11.85, 1.51, 2.44], [8.6, 1.2, 11.88], [11.37, 11.6, 3.51], [1.13, 13.09, 12.65], [5.53, 9.19, 2.71], [4.27, 4.97, 10.93], [13.35, 9.54, 0.84], [3.53, 0.26, 3.82], [2.49, 7.68, 1.5], [1.17, 9.95, 10.39], [12.82, 11.22, 7.84], [1.22, 13.7, 6.48], [8.23, 11.58, 4.95], [10.59, 2.87, 8.01], [10.64, 0.53, 9.07], [6.7, 2.88, 9.47], [12.64, 4.2, 0.88], [7.63, 4.22, 6.15], [1.18, 5.08, 12.27], [8.92, 9.12, 7.74], [0.58, 13.45, 2.55], [8.94, 3.33, 4.22], [7.88, 6.57, 13.31], [10.46, 6.57, 4.27], [9.39, 4.2, 11.61], [0.84, 6.35, 10.11], [8.06, 5.26, 2.8], [4.71, 2.41, 5.73], [6.7, 0.72, 0.89], [2.99, 12.95, 9.65], [10.64, 0.03, 12.7], [0.85, 5.51, 5.15], [13.33, 10.22, 4.24], [2.96, 7.38, 6.9], [7.08, 11.08, 2.1], [3.52, 5.96, 13.93], [4.62, 3.62, 1.98], [5.62, 9.49, 6.09], [11.68, 7.85, 8.73], [13.59, 3.99, 8.06], [6.06, 11.42, 8.9]], "S": [[12.65, 13.54, 1.28], [13.7, 2.78, 2.36], [7.04, 13.78, 12.75], [5.66, 0.89, 4.24], [13.2, 9.0, 7.44], [9.03, 12.59, 6.87], [8.48, 4.33, 9.49], [1.02, 11.25, 2.99], [0.78, 7.86, 0.02], [5.02, 4.28, 8.86], [12.86, 8.51, 2.8], [2.45, 3.62, 11.1], [4.91, 2.02, 0.33], [10.87, 2.76, 0.79], [10.02, 6.08, 2.06], [12.63, 2.19, 7.05], [7.13, 8.26, 8.89], [13.1, 5.78, 6.69], [10.14, 11.86, 12.08], [8.86, 13.42, 3.74], [5.43, 5.72, 1.2], [5.07, 7.31, 6.08], [8.19, 6.73, 4.56], [3.37, 13.3, 5.9], [11.86, 0.79, 10.99], [6.19, 7.46, 11.99], [9.97, 10.16, 4.6], [5.67, 4.33, 4.99], [13.72, 8.18, 10.94], [5.14, 13.47, 9.09], [9.69, 6.43, 11.9], [10.0, 7.18, 7.26], [12.02, 13.13, 5.07], [2.59, 4.2, 1.1], [0.98, 11.48, 6.96], [10.8, 4.36, 4.87], [5.76, 10.69, 11.02], [10.39, 9.63, 9.42], [4.4, 10.3, 4.32], [8.57, 0.12, 9.89], [11.73, 4.29, 9.36]], "Se": [[13.34, 11.53, 10.2], [1.67, 7.73, 4.86], [5.41, 12.62, 1.31], [7.22, 2.05, 7.24], [13.24, 3.6, 12.55], [11.38, 8.9, 13.48], [2.23, 13.55, 0.81], [4.17, 10.35, 7.79], [2.6, 4.98, 6.77], [3.16, 7.05, 10.17], [7.42, 4.2, 13.0], [4.0, 9.52, 0.87], [8.01, 9.9, 0.23], [1.7, 0.75, 8.64], [3.14, 0.15, 11.74], [1.81, 10.75, 12.59], [2.7, 2.52, 4.24]]}}, "density": {"method": "The volume that VASP's r²SCAN+rVV10 gave after the learned potential's quench.", "known_error": "It was about 4% under the measured density in 32 chalcogenide glasses and films.", "g_per_cm3": 3.66}, "thermal_conductivity": {"method": "Calculated by the harmonic theory of Allen and Feldman, in r²SCAN+rVV10 without spin, by our plane-wave PAW DFT code. That relaxed the cell's atoms again at its volume, to 0.003 eV/Å, and found its force constants by perturbation theory, at 300 eV and Γ. They were interpolated to 4×4×4 wavevectors, with the long-ranged forces of the Born charges. A mode's diffusivity sums its couplings to the others by the heat flux, and we gave that sum's delta function a Gaussian's standard deviation of 0.5 meV, which is four spacings of the lower half of the modes. The modes have Bose–Einstein statistics, and the structure is frozen at every temperature. Anharmonicity, the long free paths of sound waves, any electrons' heat and a film's interfaces are left out.", "known_error": "It usually reads low, and it failed its check on changes. For about 35 chalcogenide glasses and films at room temperature, it gave a median of about 0.75 of the measured value, and 0.6 to 1.15 for eight in ten. Most bulk selenides read about 0.7, as did Ge₂Sb₂Te₅, the best-measured film, while one laboratory's films and two Te-rich glasses mostly read high. It followed the changes among bulk Ge–Ga–Se glasses, but among like tellurides it did worse than assuming none. Other temperatures are unchecked, and many such glasses soften or crystallise below 600 K.", "at_300_k_w_per_m_k": 0.174, "along_x_y_and_z_at_300_k_w_per_m_k": [0.181, 0.172, 0.169], "by_temperature_w_per_m_k": {"100 K": 0.15, "150 K": 0.162, "200 K": 0.169, "250 K": 0.172, "300 K": 0.174, "400 K": 0.176, "500 K": 0.177, "600 K": 0.178}}, "dielectric_response": {"method": "Perturbation theory in r²SCAN+rVV10 by our DFT code, on one shifted k-point, with the ions' part from the harmonic modes at Γ. One soft mode can dominate that part in a cell.", "known_error": "These weren't checked against measurements, and defect levels in a quenched cell's gap can inflate them. In 99 chalcogenide cells the electronic constant was a median 6% above that of a method in VASP, and the static one 9%.", "electronic_dielectric_constant": 7.38, "static_dielectric_constant": 10.7, "mean_born_charges_e": {"As": 1.74, "S": -1.4, "Se": -1.12}}, "run_times": ["r²SCAN+rVV10 relaxation, perturbation theory with a field and Allen–Feldman sums in our DFT code (102 atoms): 838 s on 16 vCPUs (AMD EPYC)."]}